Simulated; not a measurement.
{"formula": "Ta2NbIr3", "space_group": "Imma", "property": "Bader charges", "method": {"name": "r²SCAN, with Bader's analysis of the density", "program": "our DFT code", "known_error": "In our tests on over 100 crystals, our DFT code's and VASP's mean charges of an element differed by 0.01 e in the median, and by about 0.3 e at most, in perchlorates, where our DFT code's match a calculation with all the electrons."}, "notes": ["Sites are numbered by element in the order of the structure's list, and are given only where an element's atoms differ by 0.05 e or more.", "A Bader charge is not an oxidation state: in a salt it's usually smaller, and in an alloy it also counts how the atoms share the space.", "Our own script averages the atoms' charges, and gives any maximum of the density on a bond between two like atoms of a non-metal or metalloid to those atoms.", "Electrons between the atoms, as in an electride, count as an atom's unless the density has a maximum there.", "The values leave out spin–orbit coupling."], "values": {"mean_charges_e": {"Ta": 1.43, "Nb": 1.1, "Ir": -1.32}, "charges_of_unlike_sites_e": {"Ta1": 1.54, "Ta2": 1.32}, "mean_basin_volumes_Å3": {"Ta": 12.4, "Nb": 13.1, "Ir": 19.2}}, "structure": {"cell": {"a": 4.143, "b": 7.573, "c": 12.187}, "sites": [["Ta", "4e", 0, 0.25, 0.1547], ["Ta", "4e", 0, 0.25, 0.5212], ["Nb", "4e", 0, 0.25, 0.8243], ["Ir", "4a", 0, 0, 0], ["Ir", "8h", 0, 0.0236, 0.3338]], "relaxed_in": "r²SCAN", "starting_structure": "a calculated one from the Alexandria database"}, "ground_state": {"method": "r²SCAN", "program": "our DFT code", "energy_above_hull_meV_per_atom": 0, "magnetic_order": "none"}, "run_times": {"this_property": ["Our DFT code, r²SCAN single point with Bader charges (12 atoms, 480 k-points): 16 s on 16 vCPUs (AMD EPYC)."]}}